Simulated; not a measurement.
{"material": "amorphous Si₅₁P₂₆Y₂₃ oxide", "nominal_atomic_percent": {"O": 66.83, "P": 8.62, "Si": 16.92, "Y": 7.63}, "how_its_cells_were_made": "The learned potential PET-MAD-S 1.6 cooled 6 melts of about 99 atoms (starting temperature 4100 to 4400 K) at 90 to 97 K/ps, with its pressure corrected to DFT's, to 45% of their starting temperature, and then to 300 K in a few ps. VASP, in r²SCAN+rVV10 without spin, then relaxed each glass's atoms and volume at 0 K. Springs kept the hot anions from pairing. So fast a quench leaves more disorder than a real glass has, and the composition may really crystallise or unmix.", "cell": "Number 6 of 6. One cell's values scatter about the glass's.", "atoms_in_the_cell": {"O": 66, "P": 8, "Si": 17, "Y": 8}, "structure": {"method": "A learned potential's quench, last relaxed in r²SCAN+rVV10 by our DFT code.", "cubic_cell_side_angstrom": 11.077, "positions_angstrom": {"O": [[7.25, 3.65, 9.52], [1.62, 2.19, 6.07], [9.8, 6.72, 4.33], [10.51, 4.53, 5.8], [4.96, 3.89, 7.25], [5.21, 4.18, 3.66], [9.85, 3.29, 2.28], [1.98, 3.17, 10.89], [9.4, 5.89, 1.86], [1.39, 8.53, 4.15], [4.16, 1.05, 5.06], [7.8, 8.15, 8.44], [5.42, 1.1, 2.21], [3.84, 5.87, 2.44], [3.19, 8.65, 7.58], [4.7, 4.88, 9.59], [7.01, 10.19, 1.8], [4.25, 9.22, 5.37], [2.78, 1.12, 1.98], [0.51, 1.37, 0.87], [1.37, 6.86, 7.07], [0.96, 10.15, 2.16], [9.23, 4.15, 10.94], [0.82, 1.23, 3.63], [2.81, 3.83, 3.69], [7.96, 5.41, 5.77], [9.4, 2.27, 7.1], [7.89, 6.04, 10.08], [7.73, 3.67, 3.78], [4.15, 10.52, 0.57], [9.47, 1.89, 4.53], [4.89, 1.56, 10.17], [2.41, 8.1, 1.95], [7.7, 7.98, 5.87], [0.74, 4.79, 9.43], [0.45, 4.76, 0.89], [5.6, 7.96, 1.85], [0.26, 2.0, 9.47], [7.64, 8.32, 0.09], [10.94, 7.95, 2.25], [8.32, 8.16, 2.59], [6.0, 10.44, 6.89], [6.57, 1.94, 6.13], [2.22, 4.49, 6.86], [6.29, 5.84, 7.83], [3.85, 10.42, 9.04], [6.58, 11.05, 4.28], [5.48, 6.94, 5.43], [2.31, 0.82, 10.35], [2.54, 5.63, 11.01], [8.0, 1.42, 2.43], [2.98, 6.25, 5.25], [3.81, 6.18, 7.64], [9.7, 6.76, 6.98], [2.11, 10.7, 5.33], [6.71, 4.49, 1.45], [8.34, 0.03, 6.08], [10.9, 0.31, 5.92], [9.9, 9.24, 7.09], [3.83, 10.21, 3.21], [5.57, 7.66, 9.74], [4.02, 3.6, 1.48], [9.22, 4.58, 8.46], [2.69, 8.48, 10.1], [7.0, 6.16, 3.59], [1.36, 9.94, 8.5]], "P": [[2.5, 5.97, 6.65], [1.43, 4.69, 10.74], [3.87, 4.37, 2.76], [2.7, 9.33, 8.85], [8.41, 4.64, 9.72], [1.19, 8.66, 2.66], [1.2, 1.83, 10.6], [4.96, 5.17, 8.12]], "Si": [[9.97, 4.52, 1.27], [6.8, 0.38, 2.75], [1.25, 0.69, 2.19], [3.91, 0.35, 10.3], [9.47, 1.13, 5.97], [7.08, 8.59, 1.6], [6.7, 4.65, 3.02], [9.58, 7.18, 2.79], [9.62, 5.8, 5.69], [8.81, 8.12, 7.13], [1.13, 0.94, 5.21], [6.75, 0.35, 5.9], [3.71, 10.63, 4.85], [7.17, 7.54, 9.83], [7.01, 6.64, 5.16], [8.78, 2.56, 3.27], [4.1, 0.19, 2.0]], "Y": [[3.64, 3.06, 5.59], [4.0, 7.65, 3.83], [5.39, 8.45, 7.19], [0.18, 3.55, 7.58], [3.97, 7.29, 0.29], [5.51, 3.4, 11.02], [0.86, 9.0, 6.54], [7.46, 3.56, 7.12]]}}, "density": {"method": "The volume that VASP's r²SCAN+rVV10 gave after the learned potential's quench.", "known_error": "It was 4% from the measured density (root mean square) in 45 oxide glasses and dense films.", "g_per_cm3": 3.05}, "thermal_conductivity": {"method": "Calculated by the harmonic theory of Allen and Feldman, in r²SCAN+rVV10 without spin, by our plane-wave PAW DFT code. That relaxed the cell's atoms again at its volume, to 0.003 eV/Å, and found its force constants by perturbation theory, at 500 eV and Γ. They were interpolated to 4×4×4 wavevectors, with the long-ranged forces of the Born charges. A mode's diffusivity sums its couplings to the others by the heat flux, and we gave that sum's delta function a Gaussian's standard deviation of 1.4 meV, which is four spacings of the lower half of the modes. The modes have Bose–Einstein statistics, and the structure is frozen at every temperature. Anharmonicity, the long free paths of sound waves, any electrons' heat and a film's interfaces are left out.", "known_error": "It usually reads low, and it failed its check on films. For about 55 bulk oxide glasses at room temperature, it gave a median 0.8 of the measured value, and 0.65 to 1.1 for eight in ten. About a quarter of those were measured as diffusivities, which we multiplied by our own heat capacities. For 19 oxide and nitride films the median was 0.8 too, but that range was 0.5 to 1.6, and it predicted the changes between one laboratory's films no better than assuming none. In–Zn and In–Ga–Zn oxides read 0.45 to 0.75, and no oxide of Hf or Zr could be checked. Other temperatures are nearly unchecked, and the cold values can be much lower still, as Si₃N₄'s was at 100 K.", "at_300_k_w_per_m_k": 0.671, "along_x_y_and_z_at_300_k_w_per_m_k": [0.673, 0.669, 0.673], "by_temperature_w_per_m_k": {"100 K": 0.373, "150 K": 0.494, "200 K": 0.574, "250 K": 0.629, "300 K": 0.671, "400 K": 0.73, "500 K": 0.769, "600 K": 0.794}}, "dielectric_response": {"method": "Perturbation theory in r²SCAN+rVV10 by our DFT code, on a shifted 2×2×2 mesh, with the ions' part from the harmonic modes at Γ. One soft mode can dominate that part in a cell.", "known_error": "These weren't themselves checked against measurements. In 356 oxide cells both constants were a median 2% above those of a method in VASP, whose static constant erred by about 25% against measured oxides. That one was 1.6 to 1.8 times too high for five of nine films with much La or Zr, and only 0.4 to 0.6 of the four highest measured constants, those of Nb₂O₅, SrTa₂O₆, LaLuO₃ and a bismuth borate.", "electronic_dielectric_constant": 2.57, "static_dielectric_constant": 7.16, "mean_born_charges_e": {"O": -1.73, "P": 3.58, "Si": 3.3, "Y": 3.72}}, "run_times": ["r²SCAN+rVV10 relaxation, perturbation theory with a field and Allen–Feldman sums in our DFT code (99 atoms): 496 s on 16 vCPUs (AMD EPYC)."]}